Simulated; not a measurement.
{"formula": "SrLaCuSe3", "space_group": "Cmcm", "property": "dielectric response", "method": {"name": "r²SCAN perturbation theory for the field, and r²SCAN+rVV10 finite displacements for the vibrations, at 0 K", "program": "dft", "known_error": "In our tests against measurements, in r²SCAN, electronic permittivities over 5, in transition metals' compounds, were typically 16% too high (12 crystals), and static ones under 20 in those compounds were 13% off (10, mostly measured at room temperature)."}, "notes": ["Our six compounds of Cu had electronic permittivities 15 to 38% too high.", "The indices and the reflectance, at normal incidence, hold well below the gap and above the vibrations, and the polarisability is by Clausius and Mossotti's relation. A single permittivity is a mean over directions, and the single index and the reflectance follow from the mean electronic permittivity. The principal indices are listed lowest first, and the birefringence is their spread.", "Tensors have x along a and y in the plane of a and b, and a Born tensor is that of the atom at its site's listed position, with a row for each direction of the field. An element's sites are numbered in the structure's order.", "The listed frequencies are harmonic, at Γ and transverse, with each degenerate set given once. Stability away from Γ wasn't calculated.", "The remaining notes are on the crystal's structure and ground state.", "r²SCAN+rVV10 puts Cu's and Ag's filled d levels too high, so such a compound's gap is typically 0.6 to 1.1 eV too narrow, and can close."], "caution": "The crystal's structure or ground state is in some doubt; see the notes after the results.", "values": {"static_permittivity": 14.1, "electronic_permittivity": 6.63, "ionic_permittivity": 7.45, "refractive_index": 2.58, "principal_refractive_indices": [2.458, 2.631, 2.634], "birefringence": 0.176, "reflectance_below_the_gap": 0.194, "electronic_polarisability_Å3_per_formula_unit": 24.4, "static_permittivity_tensor": [[14.0, 0, 0], [0, 11.9, 0], [0, 0, 16.3]], "electronic_permittivity_tensor": [[6.92, 0, 0], [0, 6.04, 0], [0, 0, 6.94]], "born_charges_e": [{"site": "Sr", "mean": 2.76, "tensor": [[2.71, 0, 0], [0, 3.21, 0], [0, 0, 2.36]]}, {"site": "La", "mean": 3.86, "tensor": [[4.32, 0, 0], [0, 2.53, 0.42], [0, 0.64, 4.74]]}, {"site": "Cu", "mean": 0.44, "tensor": [[0.6, 0, 0], [0, 0.48, 0], [0, 0, 0.25]]}, {"site": "Se1", "mean": -2.39, "tensor": [[-2.18, 0, 0], [0, -1.96, 0], [0, 0, -3.03]]}, {"site": "Se2", "mean": -2.34, "tensor": [[-2.73, 0, 0], [0, -2.13, 0.3], [0, 0.54, -2.16]]}], "infrared_active_frequencies_cm-1": [46, 73, 85, 86, 101, 104, 120, 125, 136, 147, 151, 159, 173, 177, 178, 191], "permittivity_that_each_adds": [0.4, 0.03, 0.51, 0.99, 0.01, 0.2, 0.61, 0.12, 0.18, 2.13, 1.02, 0.42, 0.32, 0.2, 0.2, 0.11], "other_optical_frequencies_cm-1": [59, 59, 60, 67, 91, 96, 108, 133, 135, 139, 143, 151, 154, 165, 178, 180, 182], "highest_polar_longitudinal_frequency_cm-1": 214}, "structure": {"cell": {"a": 4.183, "b": 13.425, "c": 11.145}, "sites": [["Sr", "4c", 0, 0.2503, 0.25], ["La", "4a", 0, 0, 0], ["Cu", "4c", 0, 0.5297, 0.25], ["Se", "4c", 0, 0.9225, 0.25], ["Se", "8f", 0, 0.3558, 0.5788]], "relaxed_in": "r²SCAN+rVV10", "starting_structure": "a calculated one from the Open Quantum Materials Database"}, "ground_state": {"method": "r²SCAN+rVV10", "program": "dft", "energy_above_hull_meV_per_atom": 21, "magnetic_order": "none"}, "notes_on_the_results": {"notes": ["Of the 7.45 that the ions add to the mean permittivity, 2.13 comes from the vibration at 147 cm⁻¹ (kinetic energy 56% Se, 28% La and 16% Sr), 1.02 from that at 151 cm⁻¹ (46% Se, 28% La and 25% Cu) and 0.99 from that at 86 cm⁻¹ (39% Se, 29% Cu and 24% La). The lowest vibration that adds 0.1 or more is at 46 cm⁻¹ (41% La, 33% Se and 24% Sr), and adds 0.40. The polar vibrations' mean frequency, weighted by what each adds and taken over inverse squares, is 106 cm⁻¹.", "The lowest optical vibration's kinetic energy is 41% La, 33% Se and 24% Sr, and the highest one's 52% Se and 45% La.", "The structure's symmetry forbids piezoelectricity.", "The remaining notes are on the crystal's structure and ground state.", "The crystal lies 21 meV per atom above another structure of this formula, one built by analogy with a form of SrLaCuS₃, in space group Pnma."]}, "run_times": {"this_property": ["r²SCAN+rVV10 finite-difference Γ-point phonons with their ground state (12 atoms, 81 k-points): 2.1 min on 16 vCPUs (AMD EPYC).", "r²SCAN DFPT permittivity and Born charges with their ground state (12 atoms, 81 k-points, further k-points of its own for the field's response): 65 s on 16 vCPUs (AMD EPYC).", "Together these used 51 vCPU-minutes."]}}